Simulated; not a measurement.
{"formula": "Na4H3Cl", "space_group": "R-3m", "property": "refractive index and optical absorption", "method": {"name": "r²SCAN by independent particles, moved to HSE06's gap, without excitons, local fields, phonons or spin–orbit coupling", "program": "dft", "known_error": "In our tests on 54 crystals with direct gaps over 1.2 eV, it missed the refractive index measured below the gap by 3% on average, while Abbe numbers were about a quarter too high, and absorption near the edge was often only half the measured."}, "notes": ["The onsets rest on HSE06's gap, which is too narrow in such halides, and leave out excitons, which lower a real edge and so take back part of that error. In our tests on five, that gap lay from 1.5 eV under the measured edge of absorption to 0.3 above it.", "Coordinates of k are in the reciprocal axes of the conventional cell.", "The remaining notes are on the crystal's structure and ground state.", "The gap in r²SCAN is typically 20 to 30% too narrow, by our tests."], "structure": {"cell": {"a": 3.584, "c": 35.021}, "sites": [["Na", "6c", 0, 0, 0.1168], ["Na", "6c", 0, 0, 0.3721], ["H", "3a", 0, 0, 0], ["H", "6c", 0, 0, 0.2557], ["Cl", "3b", 0, 0, 0.5]], "relaxed_in": "r²SCAN", "starting_structure": "a calculated one from the Alexandria database"}, "values": {"refractive_index_at_long_wavelengths": 1.64, "electronic_permittivity": 2.69, "refractive_index_at_589_nm": 1.68, "refractive_index_at_589_nm_by_polarisation": {"across c": 1.69, "along c": 1.67}, "birefringence_at_long_wavelengths": 0.008, "birefringence_at_589_nm": 0.012, "abbe_number": 22, "onset_of_direct_absorption_at_1_per_μm_eV": 5.09, "onset_above_band_gap_eV": 0.17, "onset_of_direct_absorption_at_10_per_μm_eV": 5.6, "direct_absorption_at_589_nm_per_μm": 0, "efficiency_of_an_ideal_solar_cell_0.5_μm_thick_by_direct_absorption_percent": 0.0}, "ground_state": {"method": "r²SCAN", "program": "dft", "energy_above_hull_meV_per_atom": 33, "magnetic_order": "none"}, "notes_on_the_results": {"notes": ["Every transition is moved up by 0.47 eV, which makes the least direct gap 5.03 eV, as in HSE06. The band gap in HSE06 is 4.92 eV, and without phonons nothing is absorbed between the two.", "The transition across r²SCAN's least direct gap, at the zone-boundary point k = (0.5, 0, 0.5), is weak: its Kane energy 2|p|²/m is 0.46 eV, as a mean over polarisations (0.67 across c and 0.03 along c). The first transition at that point whose mean Kane energy is 1 eV or more lies 0.57 eV higher.", "Some polarisation reaches 1 per μm at 5.06 eV, and at 5.42 eV all of them do, a spread of 0.35 eV. By axis, it is first reached at 5.06 eV across c and 5.42 eV along c. In between, the strongest absorption falls back to 1.3 per μm, at 5.26 eV.", "Up to 12 eV, the mean ε₂, smoothed by 0.1 eV, has peaks of 6.7 at 6.3 eV and 2.4 at 11.0 eV."]}, "run_times": {"this_property": ["HSE06 single point with band energies (8 atoms, 49 k-points, bands at 5 k-points): 7 s on 16 vCPUs (Intel Xeon).", "r²SCAN single point with independent-particle optics (8 atoms, 128 k-points, 51 bands, k·p interpolation between the k-points): 24 s on 4 vCPUs (Intel Xeon).", "r²SCAN single point with independent-particle optics (8 atoms, 128 k-points, 1 k-point for the optics, 17 empty bands): 7 s on 4 vCPUs (Intel Xeon).", "Together these used 3.9 vCPU-minutes."]}}